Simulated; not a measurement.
{"formula": "WMoTe2Se2", "space_group": "P-6m2", "property": "point defect", "of": {"defect": "Nb on Mo's site"}, "method": {"name": "HSE06 supercell at one k-point, with the atoms held where r²SCAN+rVV10 left them after a search in PBEsol, and corrected for its size", "program": "VASP 6.6.1, with our DFT code for the band gap and the permittivities, and pydefect 0.10.1 for the correction"}, "notes": ["Charges from +1 to −1 were calculated, in a supercell of 54 atoms whose images lie 10.2 Å apart. There, at one mean-value k-point, away from Γ, VASP relaxed ten defect structures with PBEsol, and then, with r²SCAN+rVV10, the best at each charge that the defect held. A relaxation stops, often at its first step in the second functional, once it is predicted to gain under 4 meV more in the first or 8 meV in the second, and that gain is counted. One that runs out of steps may have up to 50 meV left. The size correction (after Kumagai and Oba) uses a static permittivity of 7.5 to 18.2 by axis.", "Where Nb has a partly filled d or f shell, its levels are less sure, since its structures and spins come from semilocal functionals, and a hybrid too can misplace such a shell.", "Each charge's spin was chosen at a k-point that splits degenerate levels, and in PBEsol unless another came close there, so a higher one may be the true one. Only the nearest neighbours are listed, so longer bonds may be left out.", "The remaining notes are on the crystal's structure and ground state.", "Without spin–orbit coupling, a narrow gap in r²SCAN+rVV10 of a compound of Sb, Te, Hg or Tl can be too wide as well as too narrow.", "With spin–orbit coupling a gap in r²SCAN+rVV10 is usually too narrow, so it needn't be nearer the real one than the gap without."], "caution": "Some of these results are doubtful; see the notes after them.", "structure": {"cell": {"a": 3.412, "c": 13.708}, "sites": [["W", "1a", 0, 0, 0], ["Mo", "1d", "1/3", "2/3", 0.5], ["Te", "2g", 0, 0, 0.3655], ["Se", "2h", "1/3", "2/3", 0.1187]], "relaxed_in": "r²SCAN+rVV10", "starting_structure": "a calculated one from the Alexandria database"}, "values": {"host_band_gap_eV": 1.06, "stable_charges": [0, -1], "transition_levels": [{"charges": "0/-1", "above_valence_band_eV": null, "below_conduction_band_eV": null}]}, "ground_state": {"method": "r²SCAN+rVV10", "program": "our DFT code", "energy_above_hull_meV_per_atom": 35, "magnetic_order": "none"}, "notes_on_the_results": {"notes": ["VASP then ran HSE06 on three of the defect's structures and on the perfect cell, with the atoms held. Those are the states that were stable in r²SCAN or might become so, with any other spin that lay lowest in PBEsol but that neither of the two could hold, and the hybrid hasn't tested any other charge. The valence-band top is the perfect cell's highest level, moved by r²SCAN's step from its k-point to the true top, and the gap of 1.1 eV is HSE06's by our DFT code. These values leave out spin–orbit coupling, which narrows the ground state's gap by 0.13 eV.", "A carrier is widely spread in the hybrid. In so small a cell its exchange with itself and the size correction then make its level too deep, so that isn't settled. In our tests such acceptors came out 0.15 to 0.35 eV deeper than measured.", "A charge of +1 isn't counted, since its last carriers are probably the band's own, which only so small a cell holds near the defect.", "As the Fermi level rises through the gap, the defect's charge seems to go from +1 to 0, then −1. (+1/0) isn't settled, and came out 0.04 eV above the valence-band top and 1.01 eV below the conduction-band bottom. (0/−1) isn't settled, and came out 0.41 eV above the valence-band top and 0.64 eV below the conduction-band bottom.", "Counting from the valence-band top, the study from r²SCAN+rVV10's energies, in the same gap, has (0/−1) at 0.25 eV.", "At a charge of +1, it has 6 Te at 2.70 to 2.78 Å and 2 Mo at 3.24 Å, where Mo had 6 Te at 2.70 Å and 2 Mo at 3.41 Å. At a charge of 0, with one unpaired electron and 48% of the atoms' spin on one Nb and three Mo, it has 6 Te at 2.72 to 2.76 Å, where Mo had 6 Te at 2.70 Å. At a charge of −1, it has 6 Te at 2.73 to 2.76 Å, where Mo had 6 Te at 2.70 Å.", "At a charge of +1 and 0 a carrier has a wide orbital, which in so small a cell gains up to 0.11 eV too much by exchange with itself, so it may be bound that much less."], "on_the_method": {"known_error": "Only two deep acceptors' levels were checked, which were 0.06 and 0.13 eV deeper than measured."}}, "run_times": {"this_property": ["Our DFT code, r²SCAN single point, 2 runs (6 atoms): 8 s (98 k-points) and 11 s (363 k-points) on 4 vCPUs (AMD EPYC).", "Our DFT code, r²SCAN single point with band energies, 2 runs (6 atoms, 243 k-points): 10 s (bands at 18 k-points) and 21 s (bands at 98 k-points) on 4 vCPUs (AMD EPYC).", "Our DFT code, HSE06 single point with band energies (6 atoms, 128 k-points, bands at 3 k-points): 1.7 min on 16 vCPUs (Intel Xeon).", "Our DFT code, HSE06 single point (6 atoms, 128 k-points): 29 s on 16 vCPUs (AMD EPYC).", "Our DFT code, r²SCAN single point with band energies (6 atoms, 243 k-points, bands at 4 k-points): 10 s on 4 vCPUs (Intel Xeon).", "Our DFT code, r²SCAN DFPT Γ-point phonons, permittivity and Born charges with their ground state (6 atoms, 363 k-points, further k-points of its own for the field's response): 38 s on 16 vCPUs (AMD EPYC).", "pydefect, finite-size charge corrections, 12 runs: 2 to 3 s each on 4 vCPUs (AMD EPYC), summing to 25 s.", "Its runs, timed or not, include those on the perfect crystal, and the semilocal search for the defect's structures."]}}